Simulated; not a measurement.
{"formula": "Sc8C3NS4", "space_group": "R-3m", "property": "Bader charges", "method": {"name": "r²SCAN, with Bader's analysis of the density", "program": "our DFT code", "known_error": "In our tests on over 100 crystals, our DFT code's and VASP's mean charges of an element differed by 0.01 e in the median, and by about 0.3 e at most, in perchlorates, where our DFT code's match a calculation with all the electrons."}, "notes": ["A Bader charge is not an oxidation state: in a salt it's usually smaller, and in an alloy it also counts how the atoms share the space.", "Our own script averages the atoms' charges, and gives any maximum of the density on a bond between two like atoms of a non-metal or metalloid to those atoms.", "Electrons between the atoms, as in an electride, count as an atom's unless the density has a maximum there."], "structure": {"cell": {"a": 6.863, "c": 17.614}, "sites": [["Sc", "6c", 0, 0, 0.2367], ["Sc", "18h", 0.166, 0.834, 0.0979], ["C", "9d", 0.5, 0, 0.5], ["N", "3b", 0, 0, 0.5], ["S", "3a", 0, 0, 0], ["S", "9e", 0.5, 0, 0]], "relaxed_in": "r²SCAN", "starting_structure": "a calculated one from the Alexandria database"}, "values": {"mean_charges_e": {"Sc": 1.77, "C": -2.18, "N": -1.93, "S": -1.42}, "mean_basin_volumes_Å3": {"Sc": 9.7, "C": 17.9, "N": 16.2, "S": 23.0}}, "ground_state": {"method": "r²SCAN", "program": "our DFT code", "energy_above_hull_meV_per_atom": 1, "magnetic_order": "none"}, "run_times": {"this_property": ["Our DFT code, r²SCAN single point with Bader charges (16 atoms, 1,024 k-points): 16 s on 16 vCPUs (AMD EPYC)."]}}